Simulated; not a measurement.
{"formula": "PdCuAsO", "space_group": "P4/nmm", "property": "lattice thermal conductivity", "of": {"temperature_K": 300}, "method": {"name": "the phonons' Boltzmann equation with three-phonon, four-phonon and isotope scattering but none by electrons or spins, and wave-like tunnelling between branches, on forces from r²SCAN", "program": "The DFT code, phono3py 4.13 and FourPhonon 1.3, with our own scripts for the force constants", "known_error": "In our test on six metals, against the lattice's part in published calculations that have the electrons' scattering, three came within 15% and three were about 2 to 4 times too high, and four carbides and nitrides that we checked for their high values were 4 to 9 times too high."}, "notes": ["The crystal is taken as perfectly ordered, and any mixing of its elements on one kind of site, as in a solid solution, would usually lower the conductivity, and greatly if their masses differ widely.", "The conductivity is a mean over directions, for the perfect lattice as it is at 0 K, whether or not that survives to this temperature.", "The force constants were fitted to the forces in 48 randomly displaced supercells, without the long-range forces of Born charges, which need a gap.", "In r²SCAN the crystal has no gap, or one of under 0.1 eV. Heat that electrons carry, which is most of a good metal's, is left out, and so is their scattering of phonons. In our test, InAs, InSb and black phosphorus, whose calculated gaps are under 0.1 eV, came within 13% of their measured conductivities. Cu, TiC and θ-TaN came within 15% of the lattice's part in published calculations that have that scattering, but W was 4 times as high. Al was about 2 to 3.5 times as high as published even without it. TiN, HfN, TaC and NbC, which were checked for their high values, were 4 to 9 times as high as published lattice parts.", "The strongest bonds set the cubic forces' share, which says little of a loosely held atom.", "The carriers' medians are weighted by the heat that each mode carries, and that of the free path needn't be the product of the other two. These medians follow whichever modes still carry the heat, so more scattering can raise them.", "The carriers' speed along a direction is only its part that way, and the figures that name no direction are of the mean.", "Branches are counted from the lowest at each wavevector.", "The phonons' mesh has 1,183 wavevectors, and a listed mode's share of the heat is that of all its equivalent wavevectors together. The modes nearest Γ also stand for the longer waves that the mesh misses, so their shares, and those of the lowest frequencies, depend on the mesh. The four-phonon rates are sampled at random, so the lifetime and share of a mode that is scattered mostly that way can be far off.", "Tunnelling between branches is in the conductivity, and is left out of the shares of the heat and of the medians.", "The heat capacity and the diffusivity too are the vibrations' alone.", "The supercells' electrons are smeared by 0.2 eV, which weakens any anomaly that comes from the Fermi surface.", "Wavevectors q are in the reciprocal axes of the conventional cell."], "caution": "Some of these results are doubtful; see the notes after them.", "structure": {"origin_choice": 2, "cell": {"a": 3.914, "c": 8.674}, "sites": [["Pd", "2a", 0.75, 0.25, 0], ["Cu", "2c", 0.25, 0.25, 0.4692], ["As", "2c", 0.25, 0.25, 0.1727], ["O", "2b", 0.75, 0.25, 0.5]], "relaxed_in": "r²SCAN", "starting_structure": "a calculated one from the Open Quantum Materials Database"}, "values": {"conductivity_W_per_m_K": 4.6, "conductivity_by_axis_W_per_m_K": {"a": 6.2, "b": 6.2, "c": 1.3}, "isotopically_pure_conductivity_W_per_m_K": 4.6, "conductivity_in_100_nm_grains_W_per_m_K": 3.6, "conductivity_by_axis_within_one_100_nm_grain_W_per_m_K": {"a": 5.1, "b": 5.1, "c": 0.7}, "frequency_below_which_heat_is_carried_in_100_nm_grains_cm-1": {"50%": 83, "90%": 233}, "percent_of_heat_by_the_lowest_three_branches_in_100_nm_grains": 31, "lattice_thermal_diffusivity_mm2_per_s": 2.0, "isochoric_heat_capacity_MJ_per_m3_K": 2.26, "heat_carriers": {"median_free_path_nm": 11, "median_speed_km_per_s": 2.6, "median_lifetime_ps": 4.5, "percent_of_heat_capacity_that_carries_half_the_heat": 3.5}, "heat_carriers_along_the_best_direction": {"median_speed_km_per_s": 2.4, "median_lifetime_ps": 3.6, "percent_of_heat_capacity_that_carries_half_the_heat": 2.0}, "heat_carriers_along_the_worst_direction": {"median_speed_km_per_s": 1.1, "median_lifetime_ps": 27, "percent_of_heat_capacity_that_carries_half_the_heat": 0.09}, "frequency_below_which_heat_is_carried_cm-1": {"50%": 59, "90%": 218}, "percent_of_heat_by_frequency_cm-1": {"0 to 50": 38, "50 to 100": 27, "100 to 150": 13, "150 to 200": 10, "200 to 250": 6, "250 to 300": 2, "over 300": 5}, "percent_of_heat_by_branch": {"1": 15, "2": 10, "3": 11, "4": 20, "5": 8, "6": 3, "7 to 24": 33}, "modes_that_carry_the_most_heat": [{"branch": 3, "at": "q = (1/13, 0, 3/7)", "equivalent_wavevectors": 8, "frequency_cm-1": 33, "speed_km_per_s": 3.2, "lifetime_ps": 49, "percent_of_heat": 2.6}, {"branch": 4, "at": "q = (2/13, 0, 3/7)", "equivalent_wavevectors": 8, "frequency_cm-1": 57, "speed_km_per_s": 3.8, "lifetime_ps": 27, "percent_of_heat": 2.1}, {"branch": 4, "at": "q = (1/13, 0, 2/7)", "equivalent_wavevectors": 8, "frequency_cm-1": 35, "speed_km_per_s": 2.9, "lifetime_ps": 46, "percent_of_heat": 2.1}, {"branch": 4, "at": "q = (2/13, 0, 2/7)", "equivalent_wavevectors": 8, "frequency_cm-1": 58, "speed_km_per_s": 3.8, "lifetime_ps": 25, "percent_of_heat": 1.9}, {"branch": 1, "at": "q = (1/13, 0, 0)", "equivalent_wavevectors": 4, "frequency_cm-1": 7, "speed_km_per_s": 1.2, "lifetime_ps": 280, "percent_of_heat": 1.9}, {"branch": 4, "at": "q = (2/13, 0, 1/7)", "equivalent_wavevectors": 8, "frequency_cm-1": 58, "speed_km_per_s": 3.7, "lifetime_ps": 24, "percent_of_heat": 1.8}, {"branch": 4, "at": "q = (1/13, 0, 1/7)", "equivalent_wavevectors": 8, "frequency_cm-1": 37, "speed_km_per_s": 2.7, "lifetime_ps": 44, "percent_of_heat": 1.7}, {"branch": 5, "at": "q = (1/13, 1/13, 1/7)", "equivalent_wavevectors": 8, "frequency_cm-1": 68, "speed_km_per_s": 5.8, "lifetime_ps": 6.8, "percent_of_heat": 1.2}], "heat_capacity_weighted_anharmonic_linewidth_percent_of_frequency": 3.7, "cubic_forces_at_classical_thermal_displacements_percent_of_harmonic": 24, "four_phonon_percent_of_heat_carrying_phonons_scattering": 17, "tunnelling_percent_of_conductivity": 5}, "ground_state": {"method": "r²SCAN", "program": "dft", "energy_above_hull_meV_per_atom": 310, "magnetic_order": "antiferromagnetic"}, "notes_on_the_results": {"notes": ["The forces are those of the antiferromagnetic state that was calculated, at 0 K. Its spins then have less symmetry than the crystal, so the fit averages the force constants over their domains, and misses the harmonic forces by 2.2%. Heat that the spins carry is left out, and so is their scattering of phonons. That scattering would lower the lattice's part, above all where the spins are disordered.", "The conductivity would be 24% higher without four-phonon scattering, and 6% lower in the relaxation-time approximation.", "Our own correction for the longest sound waves, which phono3py's mesh samples poorly, gives 4% of the conductivity.", "The grains' walls are taken to scatter every phonon. The conductivity in grains includes 0.21 W/(m K) of tunnelling, which was calculated again with the walls' scattering added to the modes' widths. The values by axis within one grain include tunnelling.", "Tunnelling isn't calculated again for the mean values without four-phonon scattering and with one isotope of each element, but is held at 0.21 W/(m K).", "By the fitted force constants, the lowest optical mode at Γ is 28 cm⁻¹, moving the atoms mostly perpendicular to c, with 56% of its kinetic energy on Cu, 18% on Pd, 13% on O and 12% on As; and the lowest mode of the waves that double the cell, at Z, is 15 cm⁻¹, moving the atoms mostly perpendicular to c, with 59% of its kinetic energy on Pd and 41% on As. Under 40 cm⁻¹ the fit can be off by tens of cm⁻¹, and can hide a weak instability. A mode can be low because its atoms are heavy, so these shares needn't show which atom is held most loosely.", "A separate calculation of its harmonic spectrum, by frozen waves, found no imaginary mode at its own wavevectors.", "The remaining notes are on the crystal's structure and ground state.", "Only some starts reach its moments, and DFT often gives such a metal moments that the real one lacks, so this one's may not be real."]}, "run_times": {"this_property": ["Drawing of randomly displaced supercells: 1 s on 4 vCPUs (AMD EPYC).", "r²SCAN single point, 52 runs (spin-polarised): from 57 s (48 atoms, 36 k-points) to 4.0 min (80 atoms, 24 k-points) on 16 vCPUs, summing to 2.0 h.", "phono3py and FourPhonon, phonon Boltzmann transport with three-phonon scattering and randomly sampled four-phonon processes, after a fit of force constants to given forces (8 atoms, 1,183 three-phonon q-points): 2.5 min on 16 vCPUs (Intel Xeon).", "Together these used 33 vCPU-hours."]}}